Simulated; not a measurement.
{"series": "Loss of a proton from Co(II) with n × imidazole, at a net charge of +2", "what_changes": "the number of ligands, n", "about": "These values are gathered from the members' own records, and the series may have further members that aren't given here. A pair of members is compared in the methods that have both. The methods disagree on it if two put it in opposite orders, each by more than any stated margin, and it's otherwise too close to tell if one is within that margin. Signs are counted likewise. A percentage is null where the mean size is within the margin. Agreement between methods doesn't show that they're right.", "quantities": [{"quantity": "pKa, with 12 outer waters", "methods_and_checks": ["Single points in def2-TZVPD and SMD water, with any CCSD(T) in a local approximation (DLPNO) and near its basis limit, on B3LYP-D4's structures and vibrations of the lowest forms that a learned potential proposed, at 25 °C. Any CCSD(T) has ωB97M-V's outer waters. All methods share their arrangements, which scatter by about 6 kJ/mol a solute, so small differences between members may be chance. Against 183 pKa values of complexes and oxoacids that were measured, or follow from measured constants, ωB97M-V's values with 12 outer waters were 1.6 powers of ten off on average (26% of their mean size), with a mean error of −0.3. The other methods' average misses were: PBE0-D3(BJ) 2.2, r²SCAN-D4 2.6, CCSD(T) 2.1 (on 81). Between like-charged cases that differ only in the ion or the ligand, the 1548 changes were off by 55% of their measured mean size, and 90% of the 1221 of a power of ten or more had the right sign. Within one oxidation state, the 563 changes were off by 80% of their measured mean size, and 85% of the 362 of a power of ten or more had the right sign. The check of ωB97M-V, whose marks were 2 powers of ten, 50% and 85%, was missed. "], "members": [{"member": "n = 1", "note": "[Co(C₃H₄N₂)(H₂O)₅]²⁺ ⇌ [Co(C₃H₄N₂)(OH)(H₂O)₄]⁺ + H⁺.", "ωB97M-V": 9.3, "PBE0-D3(BJ)": 8.2, "r²SCAN-D4": 7.0}, {"member": "n = 2", "note": "[Co(C₃H₄N₂)₂(H₂O)₄]²⁺ ⇌ [Co(C₃H₄N₂)₂(OH)(H₂O)₂]⁺ + H₂O + H⁺.", "ωB97M-V": 10.7, "PBE0-D3(BJ)": 6.0, "r²SCAN-D4": 5.8}], "agreement": {"margin": 0.5, "all methods": {"on_each_member's_sign": {"agree": 2, "disagree": 0}, "on_each_pair's_order": {"agree": 0, "disagree": 1}}, "PBE0-D3(BJ) against ωB97M-V": {"on_each_member's_sign": {"agree": 2, "disagree": 0}, "on_each_pair's_order": {"agree": 0, "disagree": 1}, "mean_difference": -2.9, "mean_absolute_difference_as_percent_of_the_mean_size": 29.0, "mean_absolute_difference_in_changes_between_members_as_percent_of_their_mean_size": 257.1}, "r²SCAN-D4 against ωB97M-V": {"on_each_member's_sign": {"agree": 2, "disagree": 0}, "on_each_pair's_order": {"agree": 0, "disagree": 1}, "mean_difference": -3.6, "mean_absolute_difference_as_percent_of_the_mean_size": 36.0, "mean_absolute_difference_in_changes_between_members_as_percent_of_their_mean_size": 185.7}}}, {"quantity": "pKa, with no outer waters", "methods_and_checks": ["Single points in def2-TZVPD and SMD water, with any CCSD(T) in a local approximation (DLPNO) and near its basis limit, on B3LYP-D4's structures and vibrations of the lowest forms that a learned potential proposed, at 25 °C. Each species' form was chosen by ωB97M-V, allowing for outer waters, and so needn't be its lowest without them, or in another method. Against 184 pKa values of complexes and oxoacids that were measured, or follow from measured constants, ωB97M-V's values with no outer waters were 3.7 powers of ten off on average (61% of their mean size), with a mean error of −1.6. The other methods' average misses were: PBE0-D3(BJ) 3.7, r²SCAN-D4 3.6, LC-ωPBE-D3(BJ) 3.8, CCSD(T) 4.3 (on 98). Between like-charged cases that differ only in the ion or the ligand, the 1583 changes were off by 91% of their measured mean size, and 87% of the 1256 of a power of ten or more had the right sign. Within one oxidation state, the 564 changes were off by 118% of their measured mean size, and 85% of the 363 of a power of ten or more had the right sign. The check of ωB97M-V, whose marks were 2 powers of ten, 50% and 85%, was missed. "], "members": [{"member": "n = 1", "note": "[Co(C₃H₄N₂)(H₂O)₅]²⁺ ⇌ [Co(C₃H₄N₂)(OH)(H₂O)₄]⁺ + H⁺.", "ωB97M-V": 9.4, "PBE0-D3(BJ)": 12.2, "r²SCAN-D4": 10.0, "LC-ωPBE-D3(BJ)": 12.2}, {"member": "n = 2", "note": "[Co(C₃H₄N₂)₂(H₂O)₄]²⁺ ⇌ [Co(C₃H₄N₂)₂(OH)(H₂O)₂]⁺ + H₂O + H⁺.", "ωB97M-V": 9.6, "PBE0-D3(BJ)": 11.2, "r²SCAN-D4": 9.4, "LC-ωPBE-D3(BJ)": 10.8}], "agreement": {"margin": 0.5, "all methods": {"on_each_member's_sign": {"agree": 2, "disagree": 0}, "on_each_pair's_order": {"agree": 0, "disagree": 0, "too_close_to_tell": 1}}, "PBE0-D3(BJ) against ωB97M-V": {"on_each_member's_sign": {"agree": 2, "disagree": 0}, "on_each_pair's_order": {"agree": 0, "disagree": 0, "too_close_to_tell": 1}, "mean_difference": 2.2, "mean_absolute_difference_as_percent_of_the_mean_size": 23.2, "mean_absolute_difference_in_changes_between_members_as_percent_of_their_mean_size": null}, "r²SCAN-D4 against ωB97M-V": {"on_each_member's_sign": {"agree": 2, "disagree": 0}, "on_each_pair's_order": {"agree": 0, "disagree": 0, "too_close_to_tell": 1}, "mean_difference": 0.2, "mean_absolute_difference_as_percent_of_the_mean_size": 4.2, "mean_absolute_difference_in_changes_between_members_as_percent_of_their_mean_size": null}, "LC-ωPBE-D3(BJ) against ωB97M-V": {"on_each_member's_sign": {"agree": 2, "disagree": 0}, "on_each_pair's_order": {"agree": 0, "disagree": 0, "too_close_to_tell": 1}, "mean_difference": 2.0, "mean_absolute_difference_as_percent_of_the_mean_size": 21.1, "mean_absolute_difference_in_changes_between_members_as_percent_of_their_mean_size": null}}}]}